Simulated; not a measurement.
{"formula": "As2Se3", "space_group": "P2_1/c", "property": "a dopant's or impurity's charge states, levels and formation energy", "of": {"defect": "Gd on As's site", "site": ["As", "4e", 0.3747, 0.1973, 0.7645]}, "series": ["Guests on As's site in As2Se3 (P2_1/c)", "Gd on As's site in different crystals"], "results": {"r²SCAN+rVV10": {"method": {"name": "r²SCAN+rVV10 supercell at one k-point, searched from several starting structures in PBEsol, corrected for its size, and set against HSE06's band edges, with the energies of the states that are stable or nearly so from a larger supercell of 120 atoms at four k-points, with the 4f electrons of Gd held in the core, as many as Gd³⁺ has", "program": "VASP 6.6.1 for the supercells and the alignment of the band edges, and our DFT code for the host's permittivities, gap in HSE06 and competing phases, with our own scripts for the search, the relaxations and the size correction", "known_error": "As it's run here, against 16 measured levels of s and p elements on a site (12 in Si or Ge), this method was 0.09 eV off on average, or 7% of the gap (34% at worst), where guessing mid-gap is 31% off. That passed our mark. It gave no value for 2 more. The tests of the method as it's run here weren't blind: the calculation, and our rules for which values count, were refined after results on those cases had been seen, though nothing was fitted to them. Any level at which the 4f shell of Gd gains or loses an electron is missing, and so is any charge that needs one. Formation energies were checked only for 8 interstitial 3d metals in Si, and were 0.43 eV (16%) from measured ones on average, and mostly too low.", "formation_energies": "They are VASP's, all raised by 0.05 eV, which is our DFT code's difference from it on single points at a charge of 0, each with its own elements. That is because VASP's PAW files here are lighter."}, "values": {"host_band_gap_in_HSE06_eV": 2.0, "stable_charges": [2, 0], "further_charges_may_be_stable": true, "transition_levels": [{"charges": "+2/0", "above_valence_band_eV": 0.34, "below_conduction_band_eV": 1.66}], "formation_energy_with_fermi_level_at_valence_band_top_eV": {"+2": -4.66, "+1": -4.12, "0": -3.98}, "formation_energy_with_fermi_level_in_mid_gap_eV": -3.98, "growth_for_these_energies": {"chemical_potentials_from_elements_at_0_K_eV": {"Gd": 0.0, "As": 0.0}}, "capture_of_a_carrier": {"check_of_the_relaxation_energy": {"method": "r²SCAN+rVV10 in VASP, on its own structures, corrected for each cell's size", "in_the_first_supercell_at_one_k_point_eV": 0.79, "in_120_atoms_with_four_k_points_eV": 0.75, "doubt": "With the atoms held in the first supercell, that method's carrier may be mixed with its band, so that value isn't settled."}, "charge_before": 2, "captures": "electron", "zero_phonon_line_eV": 1.46, "relaxation_energy_eV": null, "mean_phonon_energy_meV": null, "huang_rhys_factor": null, "classical_barrier_to_nonradiative_capture_eV": null, "emission_peak_if_radiative_eV": null, "emission_width_at_300_K_eV": null}}, "bader_charges": {"method": "Bader's partition of r²SCAN+rVV10's density in our DFT code, on VASP's structures and spins, in units of e. They are usually much smaller than formal charges.", "by_the_cell's_charge": {"+2": {"guest": 1.85, "atom_that_it_replaces": 0.55, "nearest_neighbours": [{"element": "As", "count": 1, "mean_charge": 0.41, "in_the_perfect_crystal": 0.53}, {"element": "Se", "count": 8, "mean_charge": -0.43, "in_the_perfect_crystal": -0.36}]}, "0": {"guest": 1.84, "atom_that_it_replaces": 0.55, "nearest_neighbours": [{"element": "As", "count": 1, "mean_charge": 0.4, "in_the_perfect_crystal": 0.53}, {"element": "Se", "count": 7, "mean_charge": -0.54, "in_the_perfect_crystal": -0.36}]}}}, "second_code": {"method": "Our DFT code repeated the stable states in r²SCAN+rVV10 as single points on VASP's structures and spins, with its own PAW files and its own energies of the elements. It then searched each for a lower electronic state, with the spin free and the atoms held. The structures, the band edges, any change in a larger supercell and any hydrogen-like estimate are taken from the first calculation, so those aren't checked.", "levels_above_valence_band": {"(+2/0)": {"VASP_eV": 0.34, "dft_eV": 0.35, "difference_as_percent_of_the_gap": 0.5}}, "formation_energy_from_the_elements_in_mid_gap": {"VASP_eV": -4.03, "dft_eV": -3.98, "difference_as_percent": 1.2}, "search_by_charge": {"+2": "It found no state more than 0.05 eV lower.", "0": "It found no state more than 0.05 eV lower."}}, "g0w0": {"method": "Our DFT code ran G₀W₀ from r²SCAN, without spin–orbit coupling, on the host's own cell, with a k-mesh of 4×2×2, and on the defect's closed shells, with the supercell's 60 sites and one k-point. A closed shell's quasiparticle gives the level with the atoms held, and our own code corrects that for the cell's size, taking its charge as a point. VASP's energy of the relaxation that follows is added where an electron leaves, and subtracted where one arrives. A level that takes several electrons at once is the mean of its steps. These levels weren't converged in the cell's size or checked against measurements, and a d or f level can depend strongly on the functional from which G₀W₀ starts.", "host's_gap_eV": 2.13, "levels": {"(+2/0)": {"r²SCAN+rVV10's_level_as_percent_of_HSE06's_gap": 17, "G₀W₀'s_level_above_its_valence_band_eV": 0.39, "as_percent_of_its_gap": 18, "steps": [{"from_charge": 2, "to_charge": 1, "G₀W₀'s_level_with_the_atoms_held_eV": 1.49, "r²SCAN+rVV10's_relaxation_energy_eV": 0.79, "change_in_a_larger_supercell_eV": -0.01, "doubt": "With the atoms held in the first supercell, the carrier may be mixed with its band, so this relaxation energy isn't settled, and the level is less sure."}, {"from_charge": 0, "to_charge": 1, "G₀W₀'s_level_with_the_atoms_held_eV": 0.04, "r²SCAN+rVV10's_relaxation_energy_eV": 0.07, "change_in_a_larger_supercell_eV": -0.03}]}}}}, "HSE06": {"method": {"name": "HSE06 supercell at one k-point, with the atoms relaxed from where r²SCAN+rVV10 left them after a search in PBEsol, and corrected for its size, with r²SCAN+rVV10's changes of energy in a larger supercell of 120 atoms at four k-points, with the 4f electrons of Gd held in the core, as many as Gd³⁺ has", "program": "Our DFT code, after the semilocal runs in VASP 6.6.1, with our own scripts for the search, the relaxations and the size correction", "known_error": "As it's run here, against 18 measured levels of s and p elements on a site (13 in Si or Ge), this method was 0.08 eV off on average, or 9% of the gap (36% at worst), and mostly too high, where guessing mid-gap is 32% off. That passed our mark. The tests of the method as it's run here weren't blind: the calculation, and our rules for which values count, were refined after results on those cases had been seen, though nothing was fitted to them. Any level at which the 4f shell of Gd gains or loses an electron is missing, and so is any charge that needs one."}, "values": {"host_band_gap_eV": 2.04, "stable_charges": null, "transition_levels": [{"charges": "+2/0", "above_valence_band_eV": null, "below_conduction_band_eV": null}, {"charges": "0/-2", "above_valence_band_eV": null, "below_conduction_band_eV": null}]}}, "DD-RSH-CAM": {"method": {"name": "DD-RSH-CAM supercell at one k-point, with the atoms relaxed from where r²SCAN+rVV10 left them after a search in PBEsol, and corrected for its size, with r²SCAN+rVV10's changes of energy in a larger supercell of 120 atoms at four k-points, with the 4f electrons of Gd held in the core, as many as Gd³⁺ has", "program": "Our DFT code, after the semilocal runs in VASP 6.6.1, with our own scripts for the search, the relaxations and the size correction", "known_error": "As it's run here, against 16 measured levels of s and p elements on a site (13 in Si or Ge), this method was 0.10 eV off on average, or 10% of the gap (42% at worst), and mostly too high, where guessing mid-gap is 31% off. That passed our mark. It gave no value for 2 more. The tests of the method as it's run here weren't blind: the calculation, and our rules for which values count, were refined after results on those cases had been seen, though nothing was fitted to them. Any level at which the 4f shell of Gd gains or loses an electron is missing, and so is any charge that needs one."}, "values": {"host_band_gap_eV": 2.16, "stable_charges": null, "transition_levels": [{"charges": "+2/0", "above_valence_band_eV": null, "below_conduction_band_eV": null}, {"charges": "0/-2", "above_valence_band_eV": null, "below_conduction_band_eV": null}]}}}, "agreement": "This defect has settled charges or levels only in r²SCAN+rVV10, so no other functional confirms them.", "formation_energy_from_the_elements_in_mid_gap": {"about": "The guest comes from its element at 0 K, and any atom that it replaces returns to its own, so no compound limits their chemical potentials. The Fermi level is in the middle of HSE06's gap, and each method has its own lowest charge there. The elements have r²SCAN's structures and magnetic orders in each method, but for weak moments and moves worth under 0.05 eV, and any change that r²SCAN found in a larger supercell is added in each. Unless it's noted otherwise, the r²SCAN and rev-vdW-DF2 values are VASP's, shifted by our DFT code's difference from it on single points in r²SCAN. The HSE06 value comes from the same code and supercells as its levels, with no dispersion forces. The rev-vdW-DF2 value comes from single points in VASP on r²SCAN's structures and spins, at each charge within 0.5 eV of the lowest in r²SCAN. HSE06's and rev-vdW-DF2's formation energies haven't been checked against measurements. The 4f electrons of Gd are held in the core, in the metal too, which may move all these values alike by some tenths of an eV.", "r²SCAN+rVV10": {"program": "VASP, shifted towards our DFT code", "charge": 0, "energy_eV": -3.98}, "HSE06": {"no_value": "It isn't settled in this method."}, "rev-vdW-DF2": {"program": "VASP, shifted towards our DFT code", "charge": 0, "energy_eV": -3.54}, "agreement": {"on_the_sign": "they agree", "spread_eV": 0.44, "spread_as_percent_of_the_mean_size": 12}}, "explaining_quantities": {"about": "These are for the first supercell, and the charges that came out stable, except those whose energy is only an estimate. Each functional relaxes from the last one's structure, and stops once it's predicted to gain under 8 meV more (16 in r²SCAN, after its first step), so distances may be a few hundredths of an Å off its own minimum, or still the last one's. One k-point can split bonds that should be equal, by as much as 6% for a soft centre in a narrow gap, and so a splitting of that size doesn't show a real distortion. A guest's move off its site may be false too. Orbitals are Kohn–Sham ones at the supercell's one k-point, which misses the band edges, and count from that functional's own valence-band top with no correction for the cell's charge, so they aren't transition levels. The nearest atoms needn't all be bonded.", "host_band_edges_on_r²SCAN+rVV10's_structure_with_the_mean_potentials_aligned": {"r²SCAN+rVV10": {"valence_band_top_eV": 0.0, "conduction_band_bottom_eV": 1.48}, "HSE06": {"valence_band_top_eV": -0.25, "conduction_band_bottom_eV": 1.75}}, "host_static_permittivity_in_r²SCAN_principal_values": [7.4, 12.0, 14.9], "r²SCAN+rVV10": {"moments_and_shares": "within VASP's atomic spheres", "nearest_atoms_of_the_replaced_atom_Å": {"Se": [2.41, 2.42, 2.44]}, "by_charge": {"+2": {"nearest_atoms_Å": {"Se": [2.84, 2.98, 3.0, 3.06, 3.06, 3.07, 3.11, 3.35], "As": [3.19]}, "guest_off_its_site_Å": 1.24, "largest_move_of_a_host_atom_Å": 0.84, "the_cell's_moment_μB": 0, "highest_filled_orbital": {"eV": -0.16, "percent_on_the_guest": 2}, "lowest_empty_orbital": {"eV": 1.39, "percent_on_the_guest": 12}}, "0": {"nearest_atoms_Å": {"Se": [2.81, 2.86, 2.89, 3.01, 3.18, 3.24, 3.29], "As": [3.29]}, "guest_off_its_site_Å": 0.82, "largest_move_of_a_host_atom_Å": 0.22, "the_cell's_moment_μB": 0, "highest_filled_orbital": {"eV": 0.01, "percent_on_the_guest": 4}, "lowest_empty_orbital": {"eV": 1.54, "percent_on_the_guest": 4}}}}, "HSE06": {"moments_and_shares": "Hirshfeld's and Voronoi's, in our DFT code", "nearest_atoms_of_the_replaced_atom_Å": {"Se": [2.4, 2.41, 2.43]}, "by_charge": {"+2": {"is_settled": false, "nearest_atoms_Å": {"Se": [2.82, 2.99, 3.0, 3.02, 3.07, 3.08, 3.09, 3.38], "As": [3.18]}, "guest_off_its_site_Å": 1.23, "largest_move_of_a_host_atom_Å": 0.82, "the_cell's_moment_μB": 0, "highest_filled_orbital": {"eV": -0.18, "percent_on_the_guest": 1}, "lowest_empty_orbital": {"eV": 1.96, "percent_on_the_guest": 8}}, "0": {"is_settled": false, "nearest_atoms_Å": {"Se": [2.78, 2.82, 2.85, 3.01, 3.24, 3.25, 3.33], "As": [3.31]}, "guest_off_its_site_Å": 0.77, "largest_move_of_a_host_atom_Å": 0.21, "the_cell's_moment_μB": 0, "highest_filled_orbital": {"eV": 0.0, "percent_on_the_guest": 2}, "lowest_empty_orbital": {"eV": 2.12, "percent_on_the_guest": 3}}, "-2": {"is_settled": false, "nearest_atoms_Å": {"Se": [2.83, 2.87, 2.9, 2.99, 3.01, 3.16, 3.32], "As": [3.16]}, "guest_off_its_site_Å": 0.76, "largest_move_of_a_host_atom_Å": 0.57, "the_cell's_moment_μB": 0, "highest_filled_orbital": {"eV": 1.23, "percent_on_the_guest": 1}, "lowest_empty_orbital": {"eV": 2.09, "percent_on_the_guest": 1}}}}, "DD-RSH-CAM": {"moments_and_shares": "Hirshfeld's and Voronoi's, in our DFT code", "nearest_atoms_of_the_replaced_atom_Å": {"Se": [2.4, 2.41, 2.43]}, "by_charge": {"+2": {"is_settled": false, "nearest_atoms_Å": {"Se": [2.83, 3.0, 3.0, 3.03, 3.07, 3.08, 3.1, 3.38], "As": [3.18]}, "guest_off_its_site_Å": 1.23, "largest_move_of_a_host_atom_Å": 0.83, "the_cell's_moment_μB": 0, "highest_filled_orbital": {"eV": -0.18, "percent_on_the_guest": 1}, "lowest_empty_orbital": {"eV": 2.09, "percent_on_the_guest": 8}}, "0": {"is_settled": false, "nearest_atoms_Å": {"Se": [2.8, 2.84, 2.86, 3.02, 3.23, 3.25, 3.32], "As": [3.31]}, "guest_off_its_site_Å": 0.79, "largest_move_of_a_host_atom_Å": 0.21, "the_cell's_moment_μB": 0, "highest_filled_orbital": {"eV": 0.0, "percent_on_the_guest": 2}, "lowest_empty_orbital": {"eV": 2.25, "percent_on_the_guest": 3}}, "-2": {"is_settled": false, "nearest_atoms_Å": {"Se": [2.85, 2.88, 2.91, 3.01, 3.02, 3.16, 3.31], "As": [3.16]}, "guest_off_its_site_Å": 0.77, "largest_move_of_a_host_atom_Å": 0.55, "the_cell's_moment_μB": 0, "highest_filled_orbital": {"eV": 1.22, "percent_on_the_guest": 1}, "lowest_empty_orbital": {"eV": 2.22, "percent_on_the_guest": 1}}}}}, "structure": {"host": {"relaxed_in": "r²SCAN+rVV10", "relaxed_by": "our DFT code", "cell": {"a": 4.322, "b": 9.996, "c": 12.807, "beta": 109.2}, "sites": [["As", "4e", 0.108, 0.1757, 0.4892], ["As", "4e", 0.3747, 0.1973, 0.7645], ["Se", "4e", 0.1281, 0.6193, 0.5974], ["Se", "4e", 0.3178, 0.0911, 0.3468], ["Se", "4e", 0.4401, 0.702, 0.3782]], "starting_structure": "a measured one from the Crystallography Open Database"}, "defect_in_r²SCAN+rVV10": {"supercell_vectors_Å": [[0.0, 9.996, 0.0], [0.104, 0.0, 12.094], [12.967, 0.0, 0.006]], "the_16_nearest_atoms_from_the_guest_by_charge_Å": {"+2": [["Se", 1.9, 1.66, -1.31], ["Se", 1.69, 0.96, 2.25], ["Se", -2.01, -1.94, -1.1], ["Se", 2.28, -1.86, -0.85], ["Se", 0.2, 2.64, 1.54], ["Se", -2.22, 0.09, 2.11], ["Se", -2.19, 1.84, -1.23], ["As", 0.64, 0.7, -3.04], ["Se", 0.25, -2.87, 1.7], ["As", -3.79, 0.97, 0.43], ["As", -0.38, -2.93, -2.73], ["As", -1.58, 2.16, 3.23], ["As", 1.75, -4.02, 0.09], ["As", -2.59, -4.0, 0.09], ["As", -3.75, 0.7, -2.88], ["Se", -0.1, 2.77, -3.94]], "0": [["Se", 2.13, -0.27, 1.81], ["Se", 1.84, 1.49, -1.6], ["Se", -0.11, 2.65, 1.14], ["Se", -2.35, -0.12, 1.87], ["Se", -2.03, -2.12, -1.24], ["Se", -2.36, 1.64, -1.49], ["Se", 2.15, -2.24, -1.09], ["As", 0.52, 0.41, -3.23], ["Se", 0.15, -3.28, 1.54], ["As", -1.59, 1.99, 2.87], ["As", -3.93, 0.71, 0.17], ["As", 2.52, 1.82, 2.8], ["As", -0.49, -3.13, -2.93], ["Se", -0.23, 0.7, 4.49], ["As", 1.57, -4.39, -0.12], ["As", 4.74, 0.67, 0.18]]}}}, "notes": {"on all the methods": ["Charges from +2 to −2 were calculated, in a supercell of 60 atoms whose images lie 10.0 Å apart. There, at one mean-value k-point, away from Γ, VASP relaxed 85 defect structures with PBEsol, and then, with r²SCAN+rVV10, the best at each charge that the defect held. A relaxation stops, often at its first step in the second functional, once it is predicted to gain under 4 meV more in the first or 8 meV in the second (16 after its first step), and that gain is counted. One that runs out of steps may have up to 50 meV left. The size correction (after Kumagai and Oba) uses a static permittivity of 7.4 to 14.9 by axis. Of the structures in PBEsol, 40 began from random distortions on the reported site, at charges of +2, +1, 0 and −2, and three of these came to no usable end. Where PBEsol left other forms near the best there, the lowest few were relaxed in r²SCAN+rVV10 too. Last, two in PBEsol began from the best structure of a nearby charge. That stage, with its finds carried to nearby charges, lowered the first supercell's own state by 0.23 eV at +1. Each of two sites of As had its own search through the charges. The numbers here are for the site As2, on which the defect costs least in r²SCAN+rVV10, to within 0.1 eV, in mid-gap.", "The 4f electrons of Gd are held in the core, so any band edge, level or trapping that they would bring is left out.", "The levels on the other site are only for information, and are from r²SCAN+rVV10's energies in the first supercell, counted from HSE06's valence-band top. On As1 it costs 0.03 eV more in mid-gap, and has (+2/+1) at 0.20 eV; (+1/0) at 0.21 eV; (0/−1) at 1.56 eV; (−1/−2) at 1.67 eV, though not all of that is settled.", "An electron that might trap itself beside it wasn't sought.", "This Gd has no valence electron left to give once the defect's charge is 0, so at +2 the further holes are on the host's atoms.", "Only the nearest neighbours are listed, so longer bonds may be left out.", "An element's sites are numbered in the order in which the structure lists them.", "Every value leaves out spin–orbit coupling, which in r²SCAN+rVV10 hardly changes the host's gap.", "The host was relaxed with its symmetry kept. On a coarser k-mesh that both codes took, VASP's gap with the supercell's PAW files differs from our DFT code's in HSE06 by −0.006 eV (−0.3%), and in DD-RSH-CAM by +0.011 eV (+0.5%).", "DD-RSH-CAM's share of exact exchange comes from the electronic permittivity in r²SCAN, and wasn't made self-consistent. Fitted to the screening in the random-phase approximation on r²SCAN's bands, its inverse range is 1.20 Å⁻¹.", "The search can still miss a lower structure. In 91 settled defects of a random sample, twelve further random starting structures at each charge that they held lowered the least energy at some Fermi level by over 0.1 eV in 11, in r²SCAN's first supercell. The median of those falls was 0.4 eV (17% of the gap), and the largest 1.9 eV. Counting unstable charges too, 27 of 424 states fell by over 0.1 eV. This record's values include no such further random structures.", "At a charge of +1, the stage with random starts replaced the search's earlier state, for a gain of under 0.5 eV. That earlier state didn't go on to any larger supercell or hybrid, where it could be the lower. ", "To scale any error here, 0.1 eV is 5% of this crystal's gap in HSE06. The tests and other runs of ours that the methods' notes cite mostly used earlier builds of the programs."], "on r²SCAN+rVV10": ["Aligned by the mean electrostatic potential, HSE06's valence-band top lies 0.25 eV below r²SCAN+rVV10's, and its conduction-band bottom 0.26 eV above r²SCAN+rVV10's, whose gap is 1.48 eV with the supercell's settings. Unless it is said below, a deep level stays put while those edges move, so its depth changes by that edge's shift.", "With r²SCAN+rVV10, VASP also relaxed the states that are stable or nearly so in a larger supercell, of 120 atoms whose images lie 15.7 Å apart, and corrected them likewise. That changed their energies by +0.05 eV at +2, +0.04 eV at +1 and +0.01 eV at 0. In that cell they and the perfect crystal were last relaxed with four k-points in place of one, which by itself changed their energies by up to 0.03 eV. The results include those changes, while the structures and the relaxation that follows a capture are the first cell's. Any other charge takes the change of the nearest one that was repeated. Counting from the valence-band top, the first cell alone gave (+2/0) at 0.36 eV.", "The level (+2/0) takes more than one electron at once (negative U), and there the charge +1 lies 0.20 eV higher. It isn't clear whether one of its orbitals shifts with a band edge from r²SCAN to HSE06, which leaves its acceptor level unsettled.", "At a charge of 0, it has 7 Se at 2.81 to 3.29 Å and 1 As at 3.29 Å, where As had 3 Se at 2.41 to 2.44 Å and 1 As at 3.34 Å, and lies 0.8 Å off the site. At a charge of +2, it has 8 Se at 2.84 to 3.35 Å and 1 As at 3.19 Å, where As had 3 Se at 2.41 to 2.44 Å and 1 As at 3.34 Å, and lies 1.2 Å off the site, and one Se atom has moved 0.8 Å off its site, and two Se have formed a bond of 2.36 Å.", "At a charge of +2 the defect can capture an electron from the conduction-band bottom, which frees 1.46 eV. The atoms then move, by 8.2 amu^½ Å in mass-weighted distance. Any error in HSE06's gap passes into these energies. This capture is at the level (+2/+1), 0.54 eV above the valence-band top and 1.46 eV below the conduction-band bottom. That isn't among the levels above, since the state at a charge of +1 misses being stable by 0.20 eV where it comes nearest. In that state, with one unpaired electron and 77% of the atoms' spin on two Se, it has 8 Se at 2.85 to 3.44 Å and 1 As at 3.23 Å, where As had 3 Se at 2.41 to 2.44 Å and 1 As at 3.34 Å, and lies 1.1 Å off the site. With the atoms held, the captured electron's level lies near its band as the supercell's own run has that, which needn't be at the edge from which these energies count. So it may be mixed with that band's states, which would weaken the forces, and the relaxation energy, the phonons' energy, the Huang–Rhys factor, the barrier and any emission aren't settled. This isn't the light of a transition within Gd's own d or f shells, which wasn't calculated. In our tests of an earlier version of this method in GaN, emission peaks were 0.15 to 0.9 eV too low, or 4 to 26% of its gap.", "These further numbers aren't settled. A state at a charge of −2 isn't counted, since a carrier is too loosely held for this method to be trusted on its energy. If it is counted, then by r²SCAN+rVV10's own states, at +2, +1, 0 and −2, (0/−2) lies 0.03 eV below the conduction-band bottom. A carrier in a wide orbital is counted from its band edge there, and moves with it from r²SCAN to HSE06. The energy of so spread an electron depends on the cell. At its one k-point, the perfect crystal's lowest empty level lies 0.10 eV above the conduction-band bottom.", "The supercell's shape and volume were held, and the strain around this Gd reaches its images, so the formation energies may be too high or too low.", "The formation energies count from the elements at 0 K, and not from a real growth, since a compound that limits that is held out so that predictions can be checked on it. So they don't tell how readily the defect forms, and may be below zero."], "on HSE06": ["Our DFT code then relaxed the perfect cell and four of the defect's structures in HSE06, on the same lattice but without dispersion forces. The perfect cell's atoms moved by up to 0.03 Å, which gained 0.11 eV, and the defect's structures were given the same moves beforehand. The valence-band top and the gap of 2.04 eV are HSE06's by our DFT code for the crystal's own cell, whose atoms were relaxed likewise, but on a k-mesh and with its symmetry kept. That widened the gap by 0.04 eV.", "At each structure's end our DFT code searched for a lower electronic state, with the net spin free. The atoms were held in that search, so it can miss a state that is lower only once they have moved. For the states that count it found none more than 0.03 eV lower.", "With r²SCAN+rVV10, VASP also relaxed the states that are stable or nearly so in a larger supercell, of 120 atoms whose images lie 15.7 Å apart, and corrected them likewise. That changed their energies by +0.05 eV at +2, +0.04 eV at +1 and +0.01 eV at 0. In that cell they and the perfect crystal were last relaxed with four k-points in place of one, which by itself changed their energies by up to 0.03 eV. HSE06 wasn't run in that cell, and its energies at those charges are given the same changes. Any other charge takes the change of the nearest one that was repeated.", "As the Fermi level rises through the gap, the defect's charge seems to go from +2 to 0, then −2. (+2/0) isn't settled, and came out 0.46 eV above the valence-band top and 1.58 eV below the conduction-band bottom. It takes more than one electron at once (negative U), and there the charge +1 lies 0.27 eV higher. (0/−2) isn't settled: at a charge of −1, no state was found that holds its hole, but with a calculated band mass of 0.7 free-electron masses that would be bound too tightly for a hydrogen-like model. Whatever that state's energy, the charges 0 and −2 cross 1.85 eV above the valence-band top and 0.19 eV below the conduction-band bottom. The charge of 0 may not be stable at all, since the state at a charge of −1 may lie lower.", "Counting from the valence-band top, the study from r²SCAN+rVV10's energies, in HSE06's gap of 2.00 eV on r²SCAN's structure, has (+2/0) at 0.34 eV.", "At a charge of 0, it has 7 Se at 2.78 to 3.33 Å and 1 As at 3.31 Å, where As had 3 Se at 2.40 to 2.43 Å and 1 As at 3.35 Å, and lies 0.8 Å off the site. At a charge of +2, it has 8 Se at 2.82 to 3.38 Å and 1 As at 3.18 Å, where As had 3 Se at 2.40 to 2.43 Å and 1 As at 3.35 Å, and lies 1.2 Å off the site, and one Se atom has moved 0.8 Å off its site, and two Se have formed a bond of 2.34 Å. At a charge of −2, it has 7 Se at 2.83 to 3.32 Å and 1 As at 3.16 Å, where As had 3 Se at 2.40 to 2.43 Å and 1 As at 3.35 Å, and lies 0.8 Å off the site.", "The defect's own relaxation in HSE06 gained 0.02 eV at +2, 0.02 eV at +1, 0.02 eV at 0 and 0.05 eV at −2.", "The following capture's numbers are only for information, and aren't settled, since one of its two states isn't counted as stable. At a charge of +2 the defect can capture an electron from the conduction-band bottom, which frees 1.31 eV. The atoms then move, by 7.7 amu^½ Å in mass-weighted distance, and give 0.81 eV to phonons, so the emission peaks at 0.50 eV. Of that relaxation, 0.05 eV is the correction for the cell's size, mostly for the ions' polarisation beyond it. The motion and its forces are only those within the cell. Any error in HSE06's gap passes into these energies. So this capture's relaxation probably includes a step from one well to another, which one pair of parabolas doesn't describe, and no phonon energy, Huang–Rhys factor, barrier or width is given. This capture is at the level (+2/+1), 0.73 eV above the valence-band top and 1.31 eV below the conduction-band bottom. That isn't among the levels above, since the state at a charge of +1 misses being stable by 0.27 eV where it comes nearest. In that state, with one unpaired electron and 78% of the atoms' spin on two Se, it has 7 Se at 2.83 to 3.16 Å and 1 As at 3.22 Å, where As had 3 Se at 2.40 to 2.43 Å and 1 As at 3.35 Å, and lies 1.1 Å off the site.", "This Gd has its usual valence at a charge of 0, so at −2 the last electrons may be trapped on the host's atoms beside it."], "on DD-RSH-CAM": ["Our DFT code then relaxed the perfect cell and four of the defect's structures in DD-RSH-CAM, on the same lattice but without dispersion forces. The perfect cell's atoms moved by up to 0.03 Å, which gained 0.12 eV, and the defect's structures were given the same moves beforehand. The valence-band top and the gap of 2.16 eV are DD-RSH-CAM's by our DFT code for the crystal's own cell, whose atoms were relaxed likewise, but on a k-mesh and with its symmetry kept. That widened the gap by 0.04 eV. DD-RSH-CAM's share of exact exchange falls from 100% at short range to 11% at long range, which is the inverse of the crystal's electronic permittivity, and is half way between at 0.4 Å.", "At each structure's end our DFT code searched for a lower electronic state, with the net spin free. The atoms were held in that search, so it can miss a state that is lower only once they have moved. For the states that count it found none more than 0.03 eV lower.", "With r²SCAN+rVV10, VASP also relaxed the states that are stable or nearly so in a larger supercell, of 120 atoms whose images lie 15.7 Å apart, and corrected them likewise. That changed their energies by +0.05 eV at +2, +0.04 eV at +1 and +0.01 eV at 0. In that cell they and the perfect crystal were last relaxed with four k-points in place of one, which by itself changed their energies by up to 0.03 eV. DD-RSH-CAM wasn't run in that cell, and its energies at those charges are given the same changes. Any other charge takes the change of the nearest one that was repeated.", "As the Fermi level rises through the gap, the defect's charge seems to go from +2 to 0, then −2. (+2/0) isn't settled, and came out 0.53 eV above the valence-band top and 1.63 eV below the conduction-band bottom. It takes more than one electron at once (negative U), and there the charge +1 lies 0.27 eV higher. (0/−2) isn't settled: at a charge of −1, no state was found that holds its hole, but with a calculated band mass of 0.7 free-electron masses that would be bound too tightly for a hydrogen-like model. Whatever that state's energy, the charges 0 and −2 cross 1.91 eV above the valence-band top and 0.25 eV below the conduction-band bottom. The charge of 0 may not be stable at all, since the state at a charge of −1 may lie lower.", "Counting from the valence-band top, the study from r²SCAN+rVV10's energies, in HSE06's gap of 2.0 eV, has (+2/0) at 0.34 eV. That puts (+2/0) 1.66 eV below HSE06's conduction-band bottom.", "At a charge of 0, it has 7 Se at 2.80 to 3.32 Å and 1 As at 3.31 Å, where As had 3 Se at 2.39 to 2.43 Å and 1 As at 3.35 Å, and lies 0.8 Å off the site. At a charge of +2, it has 8 Se at 2.83 to 3.38 Å and 1 As at 3.18 Å, where As had 3 Se at 2.39 to 2.43 Å and 1 As at 3.35 Å, and lies 1.2 Å off the site, and one Se atom has moved 0.8 Å off its site, and two Se have formed a bond of 2.34 Å. At a charge of −2, it has 7 Se at 2.85 to 3.31 Å and 1 As at 3.16 Å, where As had 3 Se at 2.39 to 2.43 Å and 1 As at 3.35 Å, and lies 0.8 Å off the site.", "The defect's own relaxation in DD-RSH-CAM gained 0.02 eV at +2, 0.02 eV at +1, 0.01 eV at 0 and 0.05 eV at −2.", "The following capture's numbers are only for information, and aren't settled, since one of its two states isn't counted as stable. At a charge of +2 the defect can capture an electron from the conduction-band bottom, which frees 1.36 eV. The atoms then move, by 7.8 amu^½ Å in mass-weighted distance, and give 0.79 eV to phonons, so the emission peaks at 0.57 eV. Of that relaxation, 0.06 eV is the correction for the cell's size, mostly for the ions' polarisation beyond it. The motion and its forces are only those within the cell. Any error in DD-RSH-CAM's gap passes into these energies. So this capture's relaxation probably includes a step from one well to another, which one pair of parabolas doesn't describe, and no phonon energy, Huang–Rhys factor, barrier or width is given. This capture is at the level (+2/+1), 0.79 eV above the valence-band top and 1.36 eV below the conduction-band bottom. That isn't among the levels above, since the state at a charge of +1 misses being stable by 0.27 eV where it comes nearest. In that state, with one unpaired electron and 78% of the atoms' spin on two Se, it has 7 Se at 2.84 to 3.17 Å and 1 As at 3.23 Å, where As had 3 Se at 2.39 to 2.43 Å and 1 As at 3.35 Å, and lies 1.1 Å off the site.", "This Gd has its usual valence at a charge of 0, so at −2 the last electrons may be trapped on the host's atoms beside it."]}, "run_times": ["HSE06 single point, with a search for lower states, in our DFT code, 2 runs (60 atoms): 423 to 935 s each on 8 vCPUs (AMD EPYC, Intel Xeon).", "HSE06 relaxation, with a search for lower states, in our DFT code, 5 runs (60 atoms): 653 to 2,117 s each on 8 vCPUs (AMD EPYC, Intel Xeon).", "HSE06 band edges of the host in our DFT code, 2 runs (20 atoms): 44 to 80 s each on 16 vCPUs (AMD EPYC, Intel Xeon).", "HSE06 relaxation of the host's own cell in our DFT code (20 atoms): 133 s on 8 vCPUs (Intel Xeon).", "DD-RSH-CAM single point, with a search for lower states, in our DFT code, 2 runs (60 atoms): 893 to 1,042 s each on 8 vCPUs (AMD EPYC, Intel Xeon).", "DD-RSH-CAM relaxation, with a search for lower states, in our DFT code, 5 runs (60 atoms): 898 to 2,999 s each on 8 vCPUs (AMD EPYC, Intel Xeon).", "DD-RSH-CAM band edges of the host in our DFT code, 2 runs (20 atoms): 48 to 107 s each on 16 vCPUs (AMD EPYC, Intel Xeon).", "DD-RSH-CAM relaxation of the host's own cell in our DFT code (20 atoms): 84 s on 8 vCPUs (AMD EPYC).", "HSE06 single point of a reference in our DFT code, 2 runs (2 atoms): 19 to 49 s each on 8 vCPUs (AMD EPYC, Intel Xeon).", "r²SCAN+rVV10 single point, with a search for lower states, in our DFT code, 3 runs (60 atoms): 69 to 139 s each on 8 vCPUs (AMD EPYC, Intel Xeon).", "r²SCAN+rVV10 single point of a reference in our DFT code, 2 runs (2 atoms): 6 to 17 s each on 8 vCPUs (AMD EPYC, Intel Xeon).", "G₀W₀ of the host in our DFT code (20 atoms): 187 s on 16 vCPUs (Intel Xeon).", "G₀W₀ of a doped supercell in our DFT code, 2 runs (60 atoms): 164 to 179 s each on 16 vCPUs (Intel Xeon)."]}